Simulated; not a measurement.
{"formula": "InIBr", "space_group": "C2", "property": "spin–orbit splittings at the band edges", "method": {"name": "r²SCAN with spin–orbit coupling", "program": "dft", "known_error": "In our tests on 11 semiconductors with no atom heavier than tellurium, r²SCAN's split-off energies were typically 5% under the measured ones (in Carrier and Wei, arXiv:cond-mat/0403409), while its gaps are usually too narrow, and its spin splittings have had only one test against measurement (Sakano et al., arXiv:1205.3005)."}, "notes": ["The bands, and so the gap, were made self-consistent with spin–orbit coupling, with no atom moved.", "Coordinates of k are in the reciprocal axes of the conventional cell.", "The remaining notes are on the crystal's structure and ground state.", "The gap of a halide in r²SCAN+rVV10 is typically 25 to 35% too narrow, by our tests."], "caution": "The crystal's structure or ground state is in some doubt; see the notes after the results.", "values": {"r²SCAN_gap_without_the_coupling_eV": 2.37, "r²SCAN_gap_with_the_coupling_eV": 2.27, "valence_top_at": "near k = (0.83, 0, 0.13)", "conduction_bottom_at": "near k = (0.79, 0.5, −0.33)", "valence_spin_splitting_meV": 140, "valence_spin_splitting_coefficient_α_eV_Å": 0.66, "conduction_spin_splitting_meV": 40}, "structure": {"cell": {"a": 10.873, "b": 7.976, "c": 6.895, "beta": 126.9}, "sites": [["In", "2a", 0, -0.0434, 0], ["In", "2b", 0, 0.5, 0.5], ["I", "4c", 0.1672, 0.3182, 0.9162], ["Br", "4c", 0.1757, 0.6782, 0.4551]], "relaxed_in": "r²SCAN+rVV10", "starting_structure": "a calculated one from the Alexandria database"}, "ground_state": {"method": "r²SCAN+rVV10", "program": "dft", "energy_above_hull_meV_per_atom": 48, "magnetic_order": "none"}, "notes_on_the_results": {"notes": ["Without the coupling, neither edge is a threefold level that lies clear of the other bands, so no split-off energy is given.", "Spins at the valence edge: the band's two branches lie 140 meV apart. The edge lies 0.119 Å⁻¹ from the zone-boundary point k = (1, 0, 0), where time reversal makes them meet, and 37 meV higher than the band there. Near that point they part by 2αk, with a linear coefficient α of 0.66 eV Å roughly along [3 0 −2], 0.29 along [0 1 0], and 0.13 at right angles to both. The spins mix Rashba's pattern with a radial one. Their component along any one axis makes up at most 84% of their squared length, with each direction of k weighted by its splitting squared. Rashba's pattern makes up 26% of the spins' squared length, with the same weights.", "Spins at the conduction edge: the band's two branches lie 40 meV apart. The edge is a valley away from the k-points at which time reversal makes them meet, so it has no linear coefficient. Of such points the band comes nearest to the edge at Γ, 143 meV higher, near which its branches part by 2αk, with α of 0.24 eV Å roughly across [1 0 1] and next to nothing along it.", "The remaining notes are on the crystal's structure and ground state.", "The crystal's relaxation moved far from the starting structure.", "Another structure of this formula, one from Alexandria in space group C2 too but with its atoms arranged differently, lies 7 meV per atom below the crystal."]}, "run_times": {"this_property": ["r²SCAN single point, 2 runs (6 atoms): 15 s (48 k-points) and 29 s (180 k-points) on 4 vCPUs (Intel Xeon).", "r²SCAN single point with band energies, 4 runs (6 atoms, 48 k-points): from 14 s (bands at 69 k-points) to 31 s (bands at 30 k-points) on 4 vCPUs, summing to 99 s.", "r²SCAN+SOC single point with band energies (6 atoms, 48 k-points, with a search for the band edges over many further k-points): 32 s on 16 vCPUs (Intel Xeon).", "Together these used 18 vCPU-minutes."]}}